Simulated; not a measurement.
{"property": "core-level binding energies and their shifts (XPS)", "surface": "bare Pt(111)", "species": "SiHCl3 (trichlorosilane), after a reaction on the surface. It is split into Cl3Si (bonded to the surface's Pt) and H (bonded to the surface's Pt). Within the adsorbate 1 Si–H bond opened.", "structure_from": "r²SCAN+rVV10 in our DFT code relaxed it, after a search with a learned potential. That search was for the whole adsorbate and met this product on the way, so other products may lie lower, and the barrier to it wasn't calculated. In that functional it lies at -2.43 eV from the clean slab and the free adsorbate.", "series": ["Core levels of the products of the adsorption of the chlorosilanes on bare Pt(111), changing the number of Cl", "Core levels of the products of the adsorption of SiHCl3 on the close-packed faces of bare metals, changing the metal"], "slab": "The slab was cut from the bulk crystal, with 4 atomic layers. The lowest 2 are held at the bulk's places. Here its cell has 64 Pt, Si, H and 3 Cl in all, on 1.07 nm², which makes 0.94 of the added species per nm².", "definition": "A binding energy is the energy that takes one electron out of that atom's core shell, with the other electrons relaxed and the nuclei held, as in the main line of an X-ray photoelectron spectrum (XPS). It counts from the Fermi level. For a shift from a gas, the clean face's work function is added. A shift is this line less the other, so that a positive one is a higher binding energy. Its initial-state part is the change in the depth of the shell's Kohn–Sham level without a hole, and its final-state part is the rest, which is negative where the hole is better screened. Satellites, multiplets and vibrations are left out.", "method": "Plane-wave PAW DFT in VASP 6.6.1, in r²SCAN, RPBE and PBEsol, all on that one structure, with a cutoff of 450 eV, real-space projectors, Gaussian smearing of 0.15 eV, a Γ-centred 3×3 mesh, and the Coulomb kernel cut off across the vacuum. The PAW files are Pt, Si_GW, H and Cl_GW. Each energy is the difference of two self-consistent total energies, with and without the hole (ΔSCF). The hole is spherical and has no spin, and the rest of the core is frozen. The runs have no spin. The electron goes to the Fermi level. Our own classical correction, for a charge and its mirror image with the calculated dipole, takes out the repulsion of the hole's periodic images. Charges are Bader's, from critic2, and count the hole's own. They're only a rough guide to a shift, since a hole makes its atom's basin swell, and the border between two atoms of one element moves easily. So a species' gain of Bader electrons overstates what the hole draws from the slab, most of all where its atom is bonded to the surface. A bond here is a distance within about 0.4 Å of the sum of two covalent radii. For H that is 0.3 Å, so a line's fragment may be named without an H that bridges to the surface.", "scale": "The calculation gives only differences, so each functional is made to match one measured line of each element, which no shift depends on: Si 2p3/2 at 107.1 eV in SiH4 gas (our estimate from the 107.3 eV that Ozaki et al., 2016 give for Si 2p, which we take for the doublet's centre); Cl 2p3/2 at 207.39 eV in HCl gas (as given by Beach, 1985); Pt 4f7/2 at 71.07 eV from the Fermi level in platinum (as given by NIST Technical Note 1289).", "known_errors": "Our lab check was on faces of metals, clean and with atoms or small molecules. r²SCAN missed 19 measured shifts of the substrate's own top atoms by 0.07 eV on average, or 20% of their mean size (RPBE by 0.06 eV and PBEsol by 0.06 eV), and by 0.1 at most, and had the right sign in 15 of the 15 of 0.2 eV or more. It missed 34 binding energies by 0.20 eV on average, or 0.05% (RPBE by 0.26 eV and PBEsol by 0.27 eV), and by 0.7 at most. In a change of those from one species or surface to another it missed by 0.29 eV, or 23% of the changes' mean size. That met our own marks. It had no case like this one, with such a species on this sort of substrate, so these values' errors may be larger. On the molecules by which we chose the PAW files, r²SCAN's shifts differed on average from those of all-electron PySCF, whose whole core relaxes, by 0.18 eV for Si (7%; 6 molecules; 0.11 eV in the final-state part alone), 0.09 eV for Cl (3%; 7 molecules; 0.03 eV in the final-state part alone) and 0.03 eV for Pt (2%; 3 molecules; 0.05 eV in the final-state part alone). In tests on Al, Cu or Ru, a line moved by 0.02 eV on average and 0.07 at most with the holes twice as far apart, at the same coverage (6 holes, in PBEsol); by 0.01 eV on average and 0.02 at most with a finer k-mesh (6 holes, in PBEsol); by 0.04 eV on average and 0.14 at most with a cutoff of 600 eV and exact projectors (6 holes, in r²SCAN). At the top of a tall species the holes' distance moved one by 0.11 eV. No thicker slab of a metal was tested. No shift of a surface species from a free molecule was checked against measurements, and such a one also has the error of the face's vacuum level. The lines are for this coverage, and include the field of the species in the other cells. In three PBEsol tests outside metals, a quarter of the coverage moved a line by 0.14 to 0.37 eV, or 14 to 27% of the species' change to the vacuum level. A line also depends on its structure: bonds 0.02 Å shorter moved one molecule's Hf 4f by 0.22 eV.", "substrate": {"about": "Its own lines are of a hole in a supercell of 64 atoms of the bulk crystal, at the slab's calculated lattice. The scales' crystals have lattices of their own, so even a pure metal's line can differ a little from the one that sets its scale.", "binding_energy_eV": {"Pt 4f7/2": {"r²SCAN": 71.06, "RPBE": 71.06, "PBEsol": 71.06}}, "clean_face's_work_function_eV": {"r²SCAN": 5.79, "RPBE": 5.53, "PBEsol": 5.84}, "work_function_with_the_species_in_r²SCAN_eV": 5.74}, "lines": [{"line": "Si 2p3/2", "atom": "Si1", "which_is": "Si in Cl3Si, bonded to 3 Cl, and to Pt of the surface", "atoms_like_it_with_itself": 1, "bond_lengths_ang": {"Cl": [2.05, 2.05, 2.11], "surface Pt": [2.24]}, "height_over_the_clean_face's_outermost_heavy_atom_ang": 2.3, "binding_energy_eV": {"r²SCAN": 101.44, "RPBE": 101.36, "PBEsol": 101.35}, "shifts": [{"from": "free SiHCl3's Si bonded to H and 3 Cl", "eV": {"r²SCAN": -2.32, "RPBE": -2.43, "PBEsol": -2.19}, "initial-state_part_in_r²SCAN_eV": 0.45, "final-state_part_in_r²SCAN_eV": -2.77}], "in_r²SCAN": {"bader_charge_without_and_with_the_hole_e": [2.64, 1.69], "species'_gain_of_bader_electrons_with_the_hole": 1.22, "correction_for_the_hole's_images_already_included_eV": -0.02}}, {"line": "Cl 2p3/2", "atom": "Cl2", "which_is": "Cl in Cl3Si, bonded to Si, and to Pt of the surface", "atoms_like_it_with_itself": 1, "bond_lengths_ang": {"Si": [2.11], "surface Pt": [2.71]}, "height_over_the_clean_face's_outermost_heavy_atom_ang": 2.7, "binding_energy_eV": {"r²SCAN": 198.65, "RPBE": 198.69, "PBEsol": 198.66}, "shifts": [{"from": "free SiHCl3's Cl bonded to Si", "eV": {"r²SCAN": -2.16, "RPBE": -2.29, "PBEsol": -2.09}, "initial-state_part_in_r²SCAN_eV": 0.69, "final-state_part_in_r²SCAN_eV": -2.85}], "in_r²SCAN": {"bader_charge_without_and_with_the_hole_e": [-0.66, -0.05], "species'_gain_of_bader_electrons_with_the_hole": 0.57, "correction_for_the_hole's_images_already_included_eV": -0.04}}, {"line": "Cl 2p3/2", "atom": "Cl3", "which_is": "Cl in Cl3Si, bonded to Si", "atoms_like_it_with_itself": 2, "bond_lengths_ang": {"Si": [2.05]}, "height_over_the_clean_face's_outermost_heavy_atom_ang": 3.4, "binding_energy_eV": {"r²SCAN": 198.8, "RPBE": 198.82, "PBEsol": 198.77}, "shifts": [{"from": "free SiHCl3's Cl bonded to Si", "eV": {"r²SCAN": -2.02, "RPBE": -2.15, "PBEsol": -1.99}, "initial-state_part_in_r²SCAN_eV": 0.21, "final-state_part_in_r²SCAN_eV": -2.23}], "in_r²SCAN": {"bader_charge_without_and_with_the_hole_e": [-0.72, -0.03], "species'_gain_of_bader_electrons_with_the_hole": 0.59, "correction_for_the_hole's_images_already_included_eV": -0.09}}, {"line": "Pt 4f7/2", "atom": "Pt4", "which_is": "surface Pt bonded to 9 Pt, and to Cl of the species", "atoms_like_it_with_itself": 1, "bond_lengths_ang": {"Pt": "2.74 to 2.83", "species Cl": [2.71]}, "height_over_the_clean_face's_outermost_heavy_atom_ang": 0.0, "binding_energy_eV": {"r²SCAN": 70.86, "RPBE": 70.84, "PBEsol": 70.85}, "shifts": [{"from": "the substrate's own line", "eV": {"r²SCAN": -0.2, "RPBE": -0.22, "PBEsol": -0.21}, "initial-state_part_in_r²SCAN_eV": -0.26, "final-state_part_in_r²SCAN_eV": 0.06}], "in_r²SCAN": {"bader_charge_without_and_with_the_hole_e": [0.03, 0.08], "correction_for_the_hole's_images_already_included_eV": 0.0}}, {"line": "Pt 4f7/2", "atom": "Pt5", "which_is": "surface Pt bonded to H and 9 Pt", "atoms_like_it_with_itself": 3, "bond_lengths_ang": {"H": [1.88], "Pt": "2.74 to 2.86"}, "height_over_the_clean_face's_outermost_heavy_atom_ang": 0.0, "binding_energy_eV": {"r²SCAN": 70.84, "RPBE": 70.81, "PBEsol": 70.81}, "shifts": [{"from": "the substrate's own line", "eV": {"r²SCAN": -0.22, "RPBE": -0.25, "PBEsol": -0.25}, "initial-state_part_in_r²SCAN_eV": -0.41, "final-state_part_in_r²SCAN_eV": 0.19}], "in_r²SCAN": {"bader_charge_without_and_with_the_hole_e": [-0.01, 0.05], "correction_for_the_hole's_images_already_included_eV": 0.0}}, {"line": "Pt 4f7/2", "atom": "Pt6", "which_is": "surface Pt bonded to 9 Pt, and to Si of the species", "atoms_like_it_with_itself": 1, "bond_lengths_ang": {"Pt": "2.79 to 2.86", "species Si": [2.24]}, "height_over_the_clean_face's_outermost_heavy_atom_ang": 0.1, "binding_energy_eV": {"r²SCAN": 71.77, "RPBE": 71.67, "PBEsol": 71.63}, "shifts": [{"from": "the substrate's own line", "eV": {"r²SCAN": 0.71, "RPBE": 0.61, "PBEsol": 0.56}, "initial-state_part_in_r²SCAN_eV": 0.16, "final-state_part_in_r²SCAN_eV": 0.55}], "in_r²SCAN": {"bader_charge_without_and_with_the_hole_e": [-0.63, -0.51], "correction_for_the_hole's_images_already_included_eV": 0.0}}], "agreement_of_the_functionals": {"shifts_whose_sign_they_agree_on": 6, "shifts_whose_sign_they_disagree_on": 0, "their_mean_span": "0.13 eV, or 10% of the shifts' mean size"}, "clean_face's_top_atoms'_binding_energies_in_r²SCAN_eV": ["Pt bonded to 9 Pt, 0.0 Å deep: 70.72", "Pt bonded to 12 Pt, 2.3 Å deep: 71.01"], "structure": {"about": "In Å, with z along the outward normal. The atoms with lines are numbered, and the rest of the species and the slab's nearest atoms follow.", "cell_ang": [[11.102, 0.0, 0.0], [-5.551, 9.615, 0.0], [0.0, 0.0, 21.0]], "atoms": ["Si1 0.00 0.00 0.00", "Cl2 -1.02 -1.81 0.38", "Cl3 1.76 -0.17 1.04", "Pt4 -1.16 -2.15 -2.30", "Pt5 3.03 0.24 -2.30", "Pt6 0.22 0.28 -2.21", "Cl -1.11 1.44 0.95", "H 3.03 1.92 -1.45", "Pt 4.40 -2.13 -2.34", "Pt -2.55 -4.51 -2.35", "Pt 1.64 -2.14 -2.35", "Pt 0.25 -4.53 -2.35", "Pt 5.81 0.27 -2.35", "Pt -1.15 -3.70 -4.62", "Pt 3.01 -1.30 -4.62", "Pt -2.57 0.31 -2.35", "Pt -3.95 -2.12 -2.35", "Pt -1.17 2.71 -2.34", "Pt 1.59 2.72 -2.29", "Pt -2.53 -1.31 -4.62", "Pt 1.61 1.08 -4.58", "Pt 0.24 -1.30 -4.60", "Pt 4.39 1.10 -4.61", "Pt 4.44 2.71 -2.29", "Pt -1.14 1.09 -4.60"]}, "run_times": ["the ground state of a slab in VASP, in PBEsol and then RPBE and then r²SCAN (69 atoms): 1,604 s on 16 vCPUs (Intel Xeon).", "a core hole of a slab in VASP, in PBEsol and then RPBE and then r²SCAN, 6 runs (69 atoms): 1,586 to 2,411 s each on 16 vCPUs (AMD EPYC, Intel Xeon)."]}